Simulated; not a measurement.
{"film": "organosilicate glass (SiCOH) with two methyl groups to three Si", "guest": "Mo", "charge": "+1", "method": "Plane-wave PAW DFT in our DFT code, at Γ, in fixed periodic cells with one added atom of the guest. Many starts were proposed by a learned potential, and r²SCAN found every structure here, with a cutoff of 330 eV, coarse grids and a held total spin. Energies are single points at those structures, with a free spin and the program's search for lower electronic states, in r²SCAN, r²SCAN+rVV10 and PBEsol at 570 eV, and in HSE06 and DD-PBE0 at 510 eV. (The cutoffs are smooth, and the program's warnings quote their upper ends, 10% higher.) Another method may prefer another site, spin or path than r²SCAN's. DD-PBE0 is PBE0 with 1/ε∞ of exact exchange, here 0.48. A full shell with a wide gap was tested for a magnetic state only in r²SCAN. There is no spin–orbit coupling, and no thermal or zero-point term. A cell's highest filled and lowest empty Kohn–Sham levels are given where they lie at the guest, shifted for its images, which can put them outside the gap.", "cells": "The film is modelled by 5 periodic cells, with no surface, which were chosen from 12 for a low energy and a wide gap. Each was built from chosen groups, with no dangling bond, by Wooten, Winer and Weaire's bond switching on our own rough springs, at a chosen 1.45 g/cm³, so its chemistry is assumed, and a deposited film has more defects. The learned potential PET-MAD-S 1.6 then relaxed each, with or without a brief anneal, and kept whichever of 50 or more local disturbances lowered it, and r²SCAN+rVV10 relaxed it to zero stress. This record uses 4 of them.", "check_against_measurements": "This film and charge haven't been checked. In the method's main check, which it missed, singly charged ions' barriers in SiO₂ and As₂Se₃ were about a quarter too low. Six looser comparisons were from 56% too low to 31% too high, and four disputed or doubtful measurements were missed by factors of 2 to 9.", "known_errors": "Cells' barriers scatter by a median 21% of their mean. A missed chain leaves a barrier too high, and a missed site too low. Searched twice as hard from another seed, 11 barriers under 2.8 eV moved by a mean of 7% (37% at worst). Higher ones are usually too high: 11 moved by a mean of 12% (39% at worst), mostly downwards. The RPA, at r²SCAN's structures, differed from 113 full shells' barriers by a mean of 4%, and VASP's r²SCAN from 14 barriers by 1%. In cells four times as large, 9 barriers at charge +1 moved by a mean of 1.4%, and 3 other saddles weren't found again. Real films have rarer and deeper traps, and other defects, than a few small cells do.", "film_alone": {"atoms_in_a_cell": {"Si": 27, "C": 18, "O": 45, "H": 54}, "density_g_per_cm3": 1.6, "r²SCAN_permittivity_at_Γ_as_a_median_of_three_cells": {"static": 3.08, "optical": 2.09}, "gap_at_Γ_eV": {"r²SCAN": 6.3, "r²SCAN+rVV10": 6.16, "PBEsol": 5.66, "HSE06": 7.13, "DD-PBE0": 9.95}}, "definitions": "A cell's barrier is the highest top on the lowest chain of hops found that takes the guest from its lowest site to a site at least 10 Å away, and counts from the lowest site. The search, in r²SCAN, pulled the guest from the low sites in many directions, ran elastic bands between some of them, converged the saddles that mattered, and relaxed to both sides of each. The other methods were run only at the first site and r²SCAN's one or two highest tops, so they can miss their own highest. It's that atom's own barrier, with no field and no other defect. The charge is the whole cell's, and the barrier has no correction for its images. The film's strain energy is that of its atoms as they stand, with the guest taken away, over the untouched film. Its lasting change compares the last site with the first, each emptied and relaxed. Two of the film's atoms count as bonded up to 0.33 Å over their covalent radii's sum, unless both are Si, Ge, B or P and they share two or more N, O or C neighbours. A bond is listed as broken or made only if their distance also changes by over 0.5 Å, and a metal's contacts with metals, Si or Ge aren't listed.", "this_charge's_mean_energy_over_the_stablest_at_mid-gap_eV": {"r²SCAN": 0.0, "HSE06": 0.0}, "mean_barrier_eV": {"r²SCAN+rVV10": 1.77, "PBEsol": 1.56, "HSE06": 1.54, "DD-PBE0": 1.5}, "methods_spread_percent_of_r²SCAN's": 16, "methods_agree_on_the_cells'_order": false, "rates": {"about": "log₁₀ of the rate a second of such a move, from each method's mean barrier, with an assumed prefactor of 10¹³ a second, no field, and the film and the charge unchanged. An error of 0.2 eV is 1.5 powers of ten at 400 °C.", "100 °C": {"r²SCAN": -10.5, "r²SCAN+rVV10": -10.9, "PBEsol": -8.1, "HSE06": -7.8, "DD-PBE0": -7.3, "r²SCAN's_slowest_and_fastest_cells": [-17.1, 1.9]}, "400 °C": {"r²SCAN": 0.0, "r²SCAN+rVV10": -0.3, "PBEsol": 1.3, "HSE06": 1.5, "DD-PBE0": 1.8, "r²SCAN's_slowest_and_fastest_cells": [-3.7, 6.8]}}, "by_cell": {"cell 1": {"search": "8 paths that a learned potential proposed, 343 pulls (19 of them drawing together atoms of the film that had lost a bond) and 19 bands met 246 sites and 28 converged saddles, in 19,052 force calls, of which the last 4,092 gained little or nothing.", "barrier_eV": {"r²SCAN": 1.94, "r²SCAN+rVV10": 1.96, "PBEsol": 1.66, "HSE06": 1.76, "DD-PBE0": 1.85}, "r²SCAN": {"lowest_site": {"film's_bonds_changed": {"broken": {"C–H": 1}}, "neighbours_Å": "H 1.70, O 2.12, C 2.19, O 2.27, O 2.42, O 2.50", "guest's_Bader_charge_e": 1.51, "cell's_moment_μB": 3.0, "guest's_Hirshfeld_moment_μB": 2.62, "highest_filled_level": {"over_the_film's_valence_edge_eV": 1.14, "share_on_the_guest": 0.73}, "lowest_empty_level": {"over_the_film's_valence_edge_eV": 4.03, "share_on_the_guest": 0.67}, "film's_strain_energy_eV": 5.8, "atoms_within_3.6_Å_of_the_guest_xyz": "H -0.65 -1.39 0.73; O -0.39 1.13 1.75; C -1.97 0.89 -0.30; O 1.13 -0.95 -1.72; O 2.09 -1.07 0.58; O 0.82 1.58 -1.76; H -2.75 0.13 -0.41; H -2.03 1.58 -1.15; Si -1.96 1.66 1.35; Si 2.19 -1.92 -0.84; Si 1.18 0.33 -2.80; Si 0.65 1.06 3.05; O 2.10 0.66 2.47; Si 3.04 -0.49 1.81"}, "highest_top": {"distance_from_the_lowest_site_Å": 4.0, "film's_bonds_changed_since_then": {"made": {"C–H": 1}}, "neighbours_Å": "H 1.76, H 1.93, O 2.24, O 2.28", "guest's_Bader_charge_e": 1.07, "cell's_moment_μB": 3.0, "guest's_Hirshfeld_moment_μB": 2.65, "highest_filled_level": {"over_the_film's_valence_edge_eV": 1.81, "share_on_the_guest": 0.42}, "lowest_empty_level": {"over_the_film's_valence_edge_eV": 3.71, "share_on_the_guest": 0.56}, "film's_strain_energy_eV": 2.36, "atoms_within_3.6_Å_of_the_guest_xyz": "H 1.70 0.41 -0.17; H 1.07 -1.60 -0.16; O -1.90 -1.04 -0.54; O -1.20 1.57 1.14; C 1.48 1.77 -0.27; C 0.32 -2.44 0.19; H 0.68 2.26 -0.84; H 0.34 -2.45 1.28; O -2.35 1.41 -1.16; Si -1.40 -2.63 -0.52; H 0.25 -0.61 2.97; H 2.36 1.83 -0.92; Si -0.55 1.71 2.68; Si -2.84 -0.10 -1.57; Si -2.37 2.33 0.19; H -0.37 1.45 -3.05; H 0.94 -3.28 -0.14; C -0.48 0.04 3.46; O 0.93 2.33 2.49; Si 1.97 2.68 1.28"}, "hops": [{"top_eV": 1.77, "neighbours_at_the_top_Å": "H 1.70, C 2.06, H 2.15, O 2.20", "next_site_eV": 1.24, "neighbours_there_Å": "H 1.66, C 2.13, H 2.16, H 2.24, O 2.24, O 2.36, H 2.45", "guest_moves_Å": 3.9, "film's_largest_move_Å": 4.4, "lesser_sites_passed": 4}, {"top_eV": 1.67, "neighbours_at_the_top_Å": "H 1.66, C 2.12, H 2.12, H 2.29, O 2.39, H 2.42, O 2.58", "next_site_eV": 0.9, "neighbours_there_Å": "H 1.67, C 2.12, O 2.27, O 2.30, O 2.41, H 2.42", "guest_moves_Å": 1.2, "film's_largest_move_Å": 2.3}, {"top_eV": 1.67, "top_is": "the highest point of a pull or a band, as no saddle converged", "neighbours_at_the_top_Å": "H 1.68, O 2.07, C 2.07", "next_site_eV": 0.89, "neighbours_there_Å": "H 1.70, O 2.12, C 2.12, O 2.41, O 2.49", "guest_moves_Å": 2.7, "film's_largest_move_Å": 4.0, "lesser_sites_passed": 1}, {"top_eV": 1.94, "neighbours_at_the_top_Å": "H 1.76, H 1.93, O 2.24, O 2.28", "next_site_eV": 0.84, "neighbours_there_Å": "H 1.69, H 2.11, O 2.14, C 2.17, O 2.41, H 2.42, O 2.55", "guest_moves_Å": 0.7, "film's_largest_move_Å": 2.5}, {"top_eV": 1.5, "neighbours_at_the_top_Å": "O 2.20, H 2.21, O 2.24, H 2.26", "next_site_eV": 0.79, "neighbours_there_Å": "H 1.69, C 2.15, O 2.18, O 2.41, O 2.46", "guest_moves_Å": 3.7, "film's_largest_move_Å": 3.6, "lesser_sites_passed": 2}, {"top_eV": 1.35, "neighbours_at_the_top_Å": "H 1.66, H 2.09, O 2.11, C 2.15, H 2.43", "next_site_eV": 1.34, "neighbours_there_Å": "H 1.67, H 2.10, O 2.10, C 2.14, H 2.32", "guest_moves_Å": 2.7, "film's_largest_move_Å": 2.7, "lesser_sites_passed": 2}], "film's_bonds_changed_at_the_end": {"broken": {"C–H": 1}, "made": {"C–H": 1}}, "lasting_change_in_the_film_eV": 0.0}}, "cell 2": {"search": "209 pulls and 4 bands met 108 sites and 33 converged saddles, in 8,697 force calls, of which the last 3,861 gained little or nothing.", "barrier_eV": {"r²SCAN": 0.82, "r²SCAN+rVV10": 0.85, "PBEsol": 0.87, "HSE06": 0.75, "DD-PBE0": 0.73}, "r²SCAN": {"lowest_site": {"film's_bonds_changed": "none", "neighbours_Å": "O 2.23, O 2.23", "guest's_Bader_charge_e": 0.87, "cell's_moment_μB": 5.0, "guest's_Hirshfeld_moment_μB": 4.47, "highest_filled_level": {"over_the_film's_valence_edge_eV": 1.34, "share_on_the_guest": 0.74}, "lowest_empty_level": {"over_the_film's_valence_edge_eV": 4.58, "share_on_the_guest": 0.48}, "film's_strain_energy_eV": 0.5}, "highest_top": {"distance_from_the_lowest_site_Å": 6.9, "film's_bonds_changed_since_then": "none", "neighbours_Å": "O 2.39, H 2.39, O 2.56", "guest's_Bader_charge_e": 0.88, "cell's_moment_μB": 5.0, "guest's_Hirshfeld_moment_μB": 4.53, "highest_filled_level": {"over_the_film's_valence_edge_eV": 1.56, "share_on_the_guest": 0.8}, "lowest_empty_level": {"over_the_film's_valence_edge_eV": 3.46, "share_on_the_guest": 0.46}, "film's_strain_energy_eV": 0.44, "atoms_within_3.6_Å_of_the_guest_xyz": "O 1.72 0.23 1.64; H -1.86 -1.47 0.28; O 2.32 -0.93 -0.54; H -1.22 0.85 -2.12; H -0.79 -2.28 -0.95; H 0.34 0.14 -2.70; C -1.62 -2.41 -0.24; C -0.72 0.30 -2.93; Si 3.03 -0.11 0.69; H -1.21 -0.67 -3.05; O 0.58 2.37 2.37; Si 1.43 1.16 2.99"}, "hops": [{"top_eV": 0.32, "neighbours_at_the_top_Å": "H 2.19, H 2.26, O 2.41, O 2.55", "next_site_eV": 0.19, "neighbours_there_Å": "H 2.16, O 2.24, H 2.24", "guest_moves_Å": 2.1, "film's_largest_move_Å": 0.6, "lesser_sites_passed": 2}, {"top_eV": 0.65, "neighbours_at_the_top_Å": "O 2.36, O 2.53, O 2.79", "next_site_eV": 0.23, "neighbours_there_Å": "O 2.25, O 2.26", "guest_moves_Å": 4.1, "film's_largest_move_Å": 1.5, "lesser_sites_passed": 1}, {"top_eV": 0.8, "neighbours_at_the_top_Å": "H 2.23, H 2.27, O 2.37", "next_site_eV": 0.71, "neighbours_there_Å": "H 2.23, O 2.42, O 2.71", "guest_moves_Å": 2.1, "film's_largest_move_Å": 2.5, "lesser_sites_passed": 1}, {"top_eV": 0.82, "neighbours_at_the_top_Å": "O 2.39, H 2.39, O 2.56", "next_site_eV": 0.52, "neighbours_there_Å": "H 2.09, O 2.25, O 2.67", "guest_moves_Å": 2.0, "film's_largest_move_Å": 1.1}, {"top_eV": 0.68, "neighbours_at_the_top_Å": "O 2.27, H 2.38, O 2.42", "next_site_eV": 0.1, "neighbours_there_Å": "O 2.22, O 2.26, O 2.77", "guest_moves_Å": 2.3, "film's_largest_move_Å": 0.6}, {"top_eV": 0.59, "top_is": "the highest point of a pull or a band, as no saddle converged", "neighbours_at_the_top_Å": "O 2.26, O 2.32, O 2.64, O 2.77", "next_site_eV": 0.5, "neighbours_there_Å": "H 2.30, O 2.34, H 2.44, O 2.61, O 2.69", "guest_moves_Å": 1.2, "film's_largest_move_Å": 0.7}], "film's_bonds_changed_at_the_end": "none", "lasting_change_in_the_film_eV": 0.0}}, "cell 3": {"search": "9 paths that a learned potential proposed, 286 pulls (5 of them drawing together atoms of the film that had lost a bond) and 7 bands met 189 sites and 21 converged saddles, in 13,937 force calls, of which the last 3,737 gained little or nothing.", "barrier_eV": {"r²SCAN+rVV10": 2.28, "PBEsol": 2.07, "HSE06": 1.96, "DD-PBE0": 1.82}, "r²SCAN": {"lowest_site": {"film's_bonds_changed": {"broken": {"C–H": 1}}, "neighbours_Å": "H 1.67, C 2.15, O 2.19, O 2.24, O 2.57", "guest's_Bader_charge_e": 1.47, "cell's_moment_μB": 3.0, "guest's_Hirshfeld_moment_μB": 2.65, "highest_filled_level": {"over_the_film's_valence_edge_eV": 1.03, "share_on_the_guest": 0.75}, "lowest_empty_level": {"over_the_film's_valence_edge_eV": 3.9, "share_on_the_guest": 0.68}, "film's_strain_energy_eV": 5.67, "atoms_within_3.6_Å_of_the_guest_xyz": "H -0.64 -0.57 -1.44; C 1.92 -0.93 -0.20; O 1.23 1.42 -1.14; O -0.84 -1.73 1.14; O -1.96 1.65 0.19; H 2.48 -0.78 0.73; H 1.91 -1.99 -0.46; Si 2.35 0.20 -1.54; O -0.12 0.08 2.85; Si -1.35 -0.93 2.48; O -2.63 -0.05 2.06; H -0.61 0.77 -3.25; Si -0.44 -3.38 0.96; O -0.70 3.03 -1.69; Si 0.91 2.93 -1.79; O 1.92 -0.31 -3.01"}, "highest_top": {"distance_from_the_lowest_site_Å": 10.2, "film's_bonds_changed_since_then": {"made": {"C–H": 1}}, "neighbours_Å": "H 1.78, H 2.09, H 2.10, O 2.17", "guest's_Bader_charge_e": 0.95, "cell's_moment_μB": 3.0, "guest's_Hirshfeld_moment_μB": 2.62, "highest_filled_level": {"over_the_film's_valence_edge_eV": 2.11, "share_on_the_guest": 0.58}, "lowest_empty_level": {"over_the_film's_valence_edge_eV": 3.16, "share_on_the_guest": 0.61}, "film's_strain_energy_eV": 1.34, "atoms_within_3.6_Å_of_the_guest_xyz": "H 0.38 -1.62 0.62; H 1.75 0.23 1.11; H 1.94 0.24 -0.76; O -2.17 -0.08 0.02; C 0.21 -2.32 -0.39; C 2.38 0.48 0.23; H -0.79 -2.31 -0.84; H -1.08 0.11 3.00; H 0.17 -3.19 0.28; H 3.22 -0.21 0.29; H -1.03 -1.08 -2.88; Si -2.96 -0.45 -1.45; H -1.36 0.65 -2.97; H -1.24 -1.62 2.65; Si -2.99 -0.26 1.52; C -1.79 -0.70 2.83; C -1.82 -0.33 -2.89; H 1.00 2.14 -2.65; Si 1.52 -2.76 -1.65; O 2.45 -1.51 -2.10"}, "hops": [{"top_eV": 0.66, "neighbours_at_the_top_Å": "O 2.28, H 2.34, O 2.54, O 2.79", "next_site_eV": 0.31, "neighbours_there_Å": "O 2.22, O 2.25", "guest_moves_Å": 2.3, "film's_largest_move_Å": 4.2, "lesser_sites_passed": 4}, {"top_eV": 1.13, "neighbours_at_the_top_Å": "H 2.06, H 2.17, O 2.34, O 2.43", "next_site_eV": 0.84, "neighbours_there_Å": "H 2.19, O 2.21, H 2.23", "guest_moves_Å": 3.7, "film's_largest_move_Å": 1.1, "lesser_sites_passed": 2}, {"top_eV": 1.16, "neighbours_at_the_top_Å": "O 2.28", "next_site_eV": 0.93, "neighbours_there_Å": "O 2.36, O 2.40", "guest_moves_Å": 2.6, "film's_largest_move_Å": 1.5, "lesser_sites_passed": 2}, {"top_eV": 1.13, "neighbours_at_the_top_Å": "O 2.33", "next_site_eV": 0.51, "neighbours_there_Å": "O 2.25, O 2.28", "guest_moves_Å": 2.1, "film's_largest_move_Å": 2.0, "lesser_sites_passed": 1}, {"neighbours_at_the_top_Å": "H 1.78, H 2.09, H 2.10, O 2.17", "next_site_eV": 0.91, "neighbours_there_Å": "H 1.68, H 2.10, C 2.10, O 2.13, H 2.17", "guest_moves_Å": 1.8, "film's_largest_move_Å": 2.9, "lesser_sites_passed": 1}], "film's_bonds_changed_at_the_end": {"broken": {"C–H": 1}, "made": {"C–H": 1}}, "lasting_change_in_the_film_eV": 0.0}}, "cell 4": {"search": "8 paths that a learned potential proposed, 859 pulls (27 of them drawing together atoms of the film that had lost a bond) and 18 bands met 515 sites and 75 converged saddles, in 43,935 force calls, of which the last 7,874 gained little or nothing.", "barrier_eV": {"r²SCAN": 1.96, "r²SCAN+rVV10": 2.01, "PBEsol": 1.64, "HSE06": 1.68, "DD-PBE0": 1.59}, "r²SCAN": {"lowest_site": {"film's_bonds_changed": {"broken": {"C–H": 1}}, "neighbours_Å": "H 1.67, C 2.15, O 2.22, O 2.28, O 2.42", "guest's_Bader_charge_e": 1.42, "cell's_moment_μB": 3.0, "guest's_Hirshfeld_moment_μB": 2.69, "highest_filled_level": {"over_the_film's_valence_edge_eV": 1.03, "share_on_the_guest": 0.7}, "lowest_empty_level": {"over_the_film's_valence_edge_eV": 3.87, "share_on_the_guest": 0.69}, "film's_strain_energy_eV": 5.48}, "highest_top": {"distance_from_the_lowest_site_Å": 5.2, "film's_bonds_changed_since_then": {"made": {"C–H": 1}}, "guest's_Bader_charge_e": 0.96, "cell's_moment_μB": 3.0, "guest's_Hirshfeld_moment_μB": 2.67, "highest_filled_level": {"over_the_film's_valence_edge_eV": 2.14, "share_on_the_guest": 0.57}, "lowest_empty_level": {"over_the_film's_valence_edge_eV": 3.61, "share_on_the_guest": 0.67}, "film's_strain_energy_eV": 1.34}, "hops": [{"top_eV": 0.65, "neighbours_at_the_top_Å": "H 1.65, O 2.21, C 2.22, O 2.22, O 2.52", "next_site_eV": -0.02, "guest_moves_Å": 0.2, "film's_largest_move_Å": 3.4, "lesser_sites_passed": 2}, {"top_eV": 1.31, "top_is": "the highest point of a pull or a band, as no saddle converged", "neighbours_at_the_top_Å": "H 1.67, C 2.12, O 2.33, O 2.54", "next_site_eV": 0.33, "neighbours_there_Å": "H 1.67, C 2.14, O 2.24, O 2.25", "guest_moves_Å": 2.7, "film's_largest_move_Å": 4.5, "lesser_sites_passed": 3}, {"top_eV": 1.29, "neighbours_at_the_top_Å": "H 1.67, C 2.13, O 2.20, H 2.25", "next_site_eV": 0.77, "neighbours_there_Å": "H 1.68, O 2.19, C 2.19, O 2.26, O 2.61", "guest_moves_Å": 4.1, "film's_largest_move_Å": 5.3, "lesser_sites_passed": 2}, {"top_eV": 1.96, "next_site_eV": 0.76, "neighbours_there_Å": "H 1.68, O 2.11, O 2.18, C 2.18, H 2.41", "guest_moves_Å": 1.0, "film's_largest_move_Å": 3.7, "lesser_sites_passed": 2}, {"top_eV": 1.69, "top_is": "the highest point of a pull or a band, as no saddle converged", "neighbours_at_the_top_Å": "H 1.67, O 2.09, C 2.14, H 2.17, H 2.22", "next_site_eV": 0.73, "neighbours_there_Å": "H 1.68, H 2.10, C 2.13, O 2.17, H 2.40, H 2.44", "guest_moves_Å": 2.6, "film's_largest_move_Å": 2.4}, {"top_eV": 1.63, "neighbours_at_the_top_Å": "H 1.67, H 2.02, C 2.09, H 2.22, H 2.29, H 2.35", "next_site_eV": 0.37, "neighbours_there_Å": "H 1.66, C 2.13, O 2.26, O 2.27", "guest_moves_Å": 4.1, "film's_largest_move_Å": 5.0, "lesser_sites_passed": 4}], "film's_bonds_changed_at_the_end": {"broken": {"C–H": 1}, "made": {"C–H": 1}}, "lasting_change_in_the_film_eV": 0.0}}}, "doubts": ["Some of these results are doubtful; see the notes after them."], "notes_on_the_results": {"doubts": ["At the highest top in cell 3, the state in HSE06 and DD-PBE0 has a moment of about 5 μB, but the structure was found with 3.", "At the highest top in cell 3, the program questions the state or energy in HSE06 and DD-PBE0 (changed_orbitals).", "In the single step over the highest top in cell 3, one of the film's atoms moves 2.6 Å, and the guest only 0.5 Å. That may be what frees the guest, or a lower chain may avoid it."]}, "run_times": ["further relaxations at one charge, in r²SCAN at the searches' cutoff, in our DFT code, 4 runs (145 atoms): 151 to 273 s each on one H200.", "a stretch of the search for hops, in r²SCAN at the searches' cutoff, in our DFT code, 7 runs (145 atoms): 684 to 2,928 s each on one H200.", "searches for saddles and their ends with a learned potential, and not DFT, 6 runs (145 atoms): 566 to 904 s each on one shared H100.", "saddles from proposed paths, in r²SCAN at the searches' cutoff, in our DFT code, 3 runs (145 atoms): 723 to 1,150 s each on one H200.", "single points in r²SCAN, with the search for lower states, in our DFT code, 12 runs (144 to 145 atoms): 159 to 2,345 s each on 8 vCPUs (AMD EPYC, AMD EPYC 9755, Intel Xeon).", "single points in r²SCAN, then r²SCAN+rVV10, then PBEsol, with the search for lower states, in our DFT code, 10 runs (145 atoms): 201 to 564 s each on 8 vCPUs (AMD EPYC, Intel Xeon).", "single points in HSE06, then DD-PBE0, with the search for lower states, in our DFT code, 9 runs (145 atoms): 40 to 72 s each on one H200.", "relaxations of the film with the guest taken out, in r²SCAN at the searches' cutoff, in our DFT code, 4 runs (144 atoms): 260 to 665 s each on 4 vCPUs (AMD EPYC, Intel Xeon).", "bands that could complete a lower chain, in r²SCAN at the searches' cutoff, in our DFT code (145 atoms): 47 s on one H100.", "a stretch of the search for hops, in r²SCAN at the searches' cutoff, in our DFT code, 2 runs (145 atoms): 2,812 to 4,214 s each on one H100.", "single points in HSE06, then DD-PBE0, with the search for lower states, in our DFT code (145 atoms): 43 s on one H100."]}